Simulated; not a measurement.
{"formula": "Pb2(CO3)(S2O3)", "space_group": "Pnma", "property": "band gap", "method": {"name": "HSE06, without phonons or spin–orbit coupling, but for the values that name the coupling", "program": "dft", "known_error": "In our tests on 56 compounds of Tl, Pb or Bi, HSE06 without spin–orbit coupling missed the measured gap by 0.5 eV on average, and was usually too wide."}, "notes": ["The change that spin–orbit coupling makes to the gap is from HSE06 made self-consistent with it.", "HSE06's band edges weren't searched for again with the coupling, so its gap with that may really be narrower.", "In our tests on 16 gaps under 4 eV, HSE06 with the coupling was 0.2 eV narrower than measured on average, and it can be 1 eV narrower in an ionic crystal.", "Coordinates of k are in the reciprocal axes of the conventional cell."], "caution": "The crystal's structure or ground state is in some doubt; see the notes after the results.", "structure": {"cell": {"a": 16.372, "b": 8.775, "c": 4.606}, "sites": [["Pb", "8d", 0.1361, 0.0133, 0.0874], ["C", "4c", 0.2121, 0.25, 0.6208], ["S", "4c", 0.0032, 0.25, 0.5751], ["S", "4c", 0.3862, 0.25, 0.0735], ["O", "4c", 0.0612, 0.25, 0.3283], ["O", "4c", 0.1861, 0.25, 0.8863], ["O", "8d", 0.014, 0.1105, 0.7494], ["O", "8d", 0.2248, 0.1213, 0.4962]], "relaxed_in": "r²SCAN", "starting_structure": "a measured one from the Crystallography Open Database"}, "values": {"band_gap_eV": 3.8, "gap_type": "indirect", "valence_top_at": "Γ", "conduction_bottom_at": "zone-boundary point k = (0, 0, 0.5)", "least_direct_gap_eV": 4.09, "least_direct_gap_at": "Γ", "band_gap_with_spin_orbit_eV": 3.35, "least_direct_gap_with_spin_orbit_eV": 3.6}, "ground_state": {"method": "r²SCAN", "program": "dft", "energy_above_hull_meV_per_atom": 33, "band_gap_eV": 3.17, "band_gap_with_spin_orbit_eV": 2.71, "magnetic_order": "none"}, "notes_on_the_results": {"notes": ["The remaining notes are on the crystal's structure and ground state.", "The ground state's band edges weren't searched for again with spin–orbit coupling, so its gap with that may be too wide."]}, "run_times": {"this_property": ["HSE06 single point with band energies, 2 runs (44 atoms): 23 s (6 k-points, bands at 1 k-point) and 34 s (8 k-points, bands at 4 k-points) on 16 vCPUs (AMD EPYC).", "HSE06+SOC single point with band energies (44 atoms, 6 k-points, bands at 1 k-point): 77 s on 32 vCPUs (AMD EPYC).", "Together these used 56 vCPU-minutes."]}}